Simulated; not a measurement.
{"material": "amorphous Hf₀.₈Al₀.₂O₁.₉ on Si", "family": "amorphous oxides melted in DFT on cubic channels", "design": {"channel": "Si", "host": "Hf", "guest": "Al", "share": 0.2, "nitrogen": 0}, "what": "band alignment of amorphous Hf₀.₈Al₀.₂O₁.₉ and Si(001), as the mean of 4 stacks", "method": "A stack is periodic, with two abrupt interfaces on Si(001), and has no native oxide, interlayer, hydrogen or fixed charge. The insulator has just enough extra anions to take the electrons of the faces' cut bonds. The insulator was first melted and quenched between the faces by the learned potential PET-MAD. It was melted again by Langevin dynamics in r²SCAN (420 eV, Γ point, steps of 3 fs, every mass set to 25 u), for 3.6 ps at 4500 K, and cooled over 8.1 ps. The channel was held as the potential had left it, and its outer three planes were freed below 1100 K. Then r²SCAN relaxed it for up to about eight steps at one k-point, with the channel's inner planes held, and lined up the two sides by the potentials at their atoms. The insulator's edges are medians over 6 cells of the glass alone, which PET-MAD quenched and r²SCAN relaxed. They are from PBE0 with 1/ε∞ of exact exchange, in one snapshot of PET-MAD's zero-point and 300 K vibrations. The channel's edges are HSE06's at r²SCAN's lattice, with the valence edge raised as spin–orbit coupling raises r²SCAN's. The code is our DFT code, but for the channel's lattice and spin–orbit shift and the glass's ε∞, which are VASP's. The optical permittivity is from r²SCAN in VASP.", "check_against_measurements": {"summary": "This method failed its check, on eight pairs whose measured values were already known, all by internal photoemission in one group. The insulator's conduction edge over the channel's valence edge was 0.46 eV off about its mean miss (root mean square), where 0.35 was asked. The same stacks gave about 0.6 without the DFT melt, and one value for every pair would give 0.22. The edge lay 0.4 eV too low on silicon, on average, with ZrO₂'s 0.9 eV too low, and 0.4 eV too high on Ge and GaAs. Barriers for holes weren't scored. The channel's gap, which the barrier for electrons subtracts, is unchecked, as are the density, the permittivity and the bonds.", "properties": {}}, "caveats": ["The channel's faces keep much of the shape that the potential gave them. In trials, about three quarters of silicon's bonds to the insulator outlasted the DFT melt, and a third of Ge's and GaAs's. A silica-rich glass may melt only in part, as half or more of a silica layer's bonds outlasted it too.", "A stack has a gap if r²SCAN gives it over 0.3 eV at its one k-point. The others are averaged in, and the mean is unsound if they are the majority.", "By our own rule, a cell is partly crystallised if its cations' strongest Bragg peak is over half a perfect crystal's. Glassy ones have 0.15 to 0.4 of it, and some lie between.", "The hybrid's gaps of these glasses can miss those of real films by about 2 eV either way. Silica's is 9.9 eV against a measured 8.9 (Afanas'ev and Stesmans, 2000)."], "against_photoemission": "This very pair wasn't compared. In the check's HfO₂ on Si, the insulator's conduction edge over the channel's valence edge is 0.22 eV below the median of 3 series of measurements (whose values span 0.1 eV), and the barrier for holes is 0.84 eV above the median of 6 series of measurements (whose values span 0.6 eV). In the check's Hf₀.₉Si₀.₁O₂ on Si, without the DFT melt, the insulator's conduction edge over the channel's valence edge is 0.25 eV below one group's measured value, and the barrier for holes is 0.63 eV above one group's measured value. This design may miss by another amount.", "percent_of_stacks_with_a_gap": 50.0, "channel_gap_ev": 1.117, "values": {"electron_barrier_ev": 1.958, "hole_barrier_ev": 3.315, "insulator_gap_ev": 6.39, "density_g_cm3": 7.823, "optical_permittivity": 3.777}, "standard_errors_of_sampling": {"electron_barrier_ev": 0.3, "hole_barrier_ev": 0.302, "insulator_gap_ev": 0.086, "density_g_cm3": 0.069, "optical_permittivity": 0.037}, "standard_deviation_between_stacks_ev": 0.594, "with_the_glass_edges_from": {"r2scan": {"electron_barrier_ev": 1.198, "hole_barrier_ev": 2.286}, "hse06": {"electron_barrier_ev": 1.573, "hole_barrier_ev": 3.009}, "dielectric_dependent_pbe0_at_rest": {"electron_barrier_ev": 1.987, "hole_barrier_ev": 3.474}}, "partly_crystallised_but_counted_with_the_rest": {"stacks": "0 of 4", "cells_of_the_glass": "0 of 6"}, "without_the_dft_melt": {"electron_barrier_ev": 1.443, "hole_barrier_ev": 3.83}, "definitions": "The barrier for holes is the channel's valence edge less the insulator's, and that for electrons is the insulator's conduction edge less the channel's. By our own rule, the glass's valence edge passes over one filled level for every 20 anions, which in oxides usually puts it 0.2 to 0.7 eV under the highest, and with nitrogen can put it further. Its conduction edge passes over up to as many empty levels that are spread over fewer than ten atoms.", "run_times": ["r²SCAN and HSE06 on the channel's crystal in our DFT code (8 atoms): 26 s on 16 vCPUs (Intel Xeon).", "melt, quench and vibrations of the glass with PET-MAD, 6 runs (116 atoms): 1,861 to 2,797 s each on 4 vCPUs (AMD EPYC).", "r²SCAN relaxation of the glass in our DFT code, 6 runs (116 atoms): 190 to 754 s each on 16 vCPUs (AMD EPYC, Intel Xeon).", "levels of the glass in our DFT code, once with HSE06 and twice with dielectric-dependent PBE0, 6 runs (116 atoms): 586 to 992 s each on 16 vCPUs (AMD EPYC, Intel Xeon).", "melt and quench of the insulator on the channel with PET-MAD, 4 runs (220 atoms): 647 to 1,060 s each on 16 vCPUs (AMD EPYC, Intel Xeon).", "r²SCAN dynamics of the stack in our DFT code, 156 runs (220 atoms): 534 to 2,796 s each on 16 vCPUs (AMD EPYC, Intel Xeon).", "r²SCAN relaxation of the stack in our DFT code, 8 runs (220 atoms): 134 to 269 s each on 16 vCPUs (AMD EPYC)."]}